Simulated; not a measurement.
{"step": "Ir(acac)(CO)2* → Ir(acac)(CO)* + CO*", "covered_by": "Si*, 4 in the cell, or 2.2 a nm²", "abbreviations": {"acac": "acetylacetonate, C5H7O2"}, "face": "Ir(211)", "about": "Part of a network of reactions for the thermal atomic layer deposition of Ir on itself. The slab was cut from the crystal at rev-vdW-DF2's lattice (a = 3.859 Å), and is 8.5 Å thick, with its lowest 50% of atoms held. It has (111) terraces three atoms wide, between (100) steps. In rev-vdW-DF2's tests of this slab with Cl, CO and an adatom, a finer k-mesh than the energies' moved an energy of adsorption by up to 0.008 eV (0.4%), a wider cell (where the site was the same) by 0.009 eV (0.5%), and more held layers by 0.02 eV (1.2%), where the percentages are of those energies' mean size.", "method": "Plane-wave PAW DFT in our DFT code. rev-vdW-DF2 made the structures and vibrations, from starts that learned potentials proposed, and r²SCAN+rVV10, optB88-vdW and RPBE are single points on those structures. optB88-vdW is close kin to rev-vdW-DF2, so their agreement shows little. RPBE has no dispersion, so it binds large fragments too weakly, to the slab and to each other. A star marks what is adsorbed. Energies are electronic, with no zero-point energy unless they say so. PET-MAD ran with D3 dispersion. The slab is Ir120, with its lowest 60 atoms held, in a cell of 1.82 nm² by 25 Å, with a dipole correction. Its k-mesh is 2×2 shifted for structures and 2×2 shifted for energies, which are extrapolated from a Gaussian smearing of 0.2 eV. Each energy had a search for lower electronic states. rev-vdW-DF2's also tested for a magnet, and the other methods have spin only where it found one. In a bond or a structure the slab's atoms are marked (s) and the layer's (l), and z is from the slab's highest atom under the layer alone. Atoms count as bonded within 1.22 times the sum of their covalent radii plus 0.1 Å, and hollows of different stacking aren't told apart. Wavenumbers are with the slab held still, so by the reduced mass the stretch of a bond to one of its atoms is too low, by up to about half where that atom is much the lighter. The layer is held still too, so the stretch of a heavy atom's bond to one of its light atoms can be several times too low. The layer serves as the surface. Its atoms stay near their places in the lowest arrangement found in which all touch the slab, and none of the slab's moves by over about 1.8 Å. Each energy is taken against that layer alone. Whatever the equation names is added to the whole layer. Whether such a layer would form, or last at a process's temperature, isn't tested here. Each reactant and product is at its lowest found, in a cell of its own with the whole layer.", "the_layer_alone_in_rev-vdW-DF2": {"copies_by_their_bonds": {"Si to 5 Ir": 4}}, "search": "The learned potential PET-MAD began 18 scans and 40 guesses with the bonds half made, and refined the lowest. DFT tried 3 of its lowest paths, and a lower one may exist. Moves between sites are taken to be faster than the step.", "known_errors": ["Against 15 barriers of small molecules on Ru, Rh, Ir and NiAl, derived from measurements (three are those of functionals that match molecular beams, one of them RPBE), the mean absolute error was 0.41 eV (46% of the mean size) in rev-vdW-DF2, 0.50 (55%) in r²SCAN+rVV10, 0.35 (39%) in optB88-vdW and 0.16 (18%) in RPBE. On average rev-vdW-DF2 put the 7 from the gas 0.56 eV (77%) too low, the 5 splittings on the surface 0.29 eV (31%) too low and the 3 recombinations 0.28 eV (22%) too high. In rev-vdW-DF2, 29 differences between them of over 0.2 eV (0.87 on average) were 58% off, and 86% had the right sign. So rev-vdW-DF2 missed our pass mark (0.2 eV and 25%, with differences under 50% off and 85% right in sign). RPBE met it. Trends between faces are barely tested. No measured case had a halogen, a precursor or a large ligand, or was on Mo or a silicide.", "In all 26 whole reactions that were checked against tabulated enthalpies (of metal halides, carbonyls and RuO₄), all four methods put the way from the gaseous precursor to the film too far uphill, by a mean 1.6 to 1.9 eV a molecule (47% to 57% of the mean size). Their spread doesn't show this error, and how it's shared among the steps is unknown.", "That check is of clean faces. Among spectators only two values were checked, water's binding among O on Ru and CO's barrier to burning among O on Rh (with 0.44 of a layer, against the measured 0.5), and the mean absolute error was 0.18 eV (20% of the mean size) in rev-vdW-DF2, 0.33 (37%) in r²SCAN+rVV10, 0.18 (21%) in optB88-vdW and 0.27 (30%) in RPBE. These are too few for a pass.", "A lower arrangement may exist. A fragment that is no step's reactant has seldom had such a start.", "Of 161 random states and tops on covered faces, a search twice as long from another seed found one lower by over 0.1 eV for 29 (18%), by 1.12 eV at most, and only a higher one for 25. It found one for 1 of the 2 that had none.", "In 14 random cases with no spin in the narrower cells, VASP's r²SCAN+rVV10 gave the saddles' heights over their two ends within 0.008 eV of this program's on average (1.0% of their mean size), and 0.04 eV at worst."], "outcome": "The top is a saddle that was converged on DFT's forces, with a negative curvature along its mode. DFT relaxations from its two sides gave the structures before and after it. Those could stop at 0.05 eV/Å, so either may be a shelf and no true minimum.", "top_above_the_reactants_eV": {"covered": {"rev-vdW-DF2": 0.11, "r²SCAN+rVV10": 0.06, "optB88-vdW": 0.09, "RPBE": -0.27, "range": "0.38 eV, 287% of their mean size (0.05 eV without RPBE)"}, "clean": {"rev-vdW-DF2": 0.02, "r²SCAN+rVV10": 0.0, "optB88-vdW": 0.01, "RPBE": -0.01}}, "top_above_the_free_molecule_eV": {"covered": {"rev-vdW-DF2": -3.28, "r²SCAN+rVV10": -3.97, "optB88-vdW": -3.22, "RPBE": -1.19, "range": "2.78 eV, 95% of their mean size (0.75 eV without RPBE)", "signs": "agree"}, "clean": {"rev-vdW-DF2": -4.34, "r²SCAN+rVV10": -5.09, "optB88-vdW": -4.24, "RPBE": -1.99}}, "rise_of_the_top_from_the_clean_face_eV": {"rev-vdW-DF2": 1.06, "r²SCAN+rVV10": 1.12, "optB88-vdW": 1.02, "RPBE": 0.79, "range": "0.33 eV, 33% of their mean size (0.10 eV without RPBE)", "signs": "agree"}, "rates": {"about": "By transition-state theory, at kT/h over the highest in free energy of the top and the two sides, with no tunnelling, diffusion or count of equivalent paths. Where two fragments meet, a constant is per site, and is to be multiplied by both coverages. The adsorbate's atoms vibrate harmonically on a rigid slab, with imaginary modes and those under 50 cm⁻¹ raised to that, which understates the entropy of what is loosely bound. They leave out the layer's own vibrations and the entropy of its arrangements. The products apart have no energy here, so no rise to them is counted.", "°C": [200, 300, 400], "forward": {"rev-vdW-DF2_zero_point_change_to_the_top_eV": -0.02, "rev-vdW-DF2_prefactor_over_the_top_at_300_°C_per_s": "2.0e+13", "log10_rate_constant_per_s": {"rev-vdW-DF2": [12.3, 12.5, 12.7], "r²SCAN+rVV10": [12.8, 12.9, 13.0], "optB88-vdW": [12.5, 12.7, 12.8], "RPBE": [13.0, 13.1, 13.1], "range": [0.7, 0.6, 0.4], "range_without_RPBE": [0.5, 0.4, 0.3]}}, "from_the_gas": {"about": "Of an ideal gas that is trapped at every collision, and then either leaves or takes this step, on 15 sites a nm².", "collisions_per_site_and_s_at_10_Pa": [4300.0, 3900.0, 3600.0], "log10_chance_per_collision": {"rev-vdW-DF2": [0.0, 0.0, 0.0], "r²SCAN+rVV10": [0.0, 0.0, 0.0], "optB88-vdW": [0.0, 0.0, 0.0], "RPBE": [0.0, 0.0, -0.3], "range": [0.0, 0.0, 0.3], "range_without_RPBE": [0.0, 0.0, 0.0]}}}, "in_rev-vdW-DF2": {"apart": {"Ir(acac)(CO)2*": "Ir to 2 Ir and 1 Si; C to 1 Ir (×3); O to 1 Ir; O to 1 Si"}, "along_the_path": {"before": {"eV_against_the_top_on_the_structures_mesh": -0.06, "parting_Ir1–C16_Å": 2.13, "bonded": "Ir to 3 Ir; C to 1 Si; C to 1 Ir (×2)"}, "top": {"eV_against_the_top_on_the_structures_mesh": 0.0, "parting_Ir1–C16_Å": 2.57, "bonded": "Ir to 3 Ir; C to 1 Si; C to 1 Ir (×2)"}, "after": {"eV_against_the_top_on_the_structures_mesh": -0.03, "parting_Ir1–C16_Å": 3.02, "bonded": "Ir to 3 Ir; C to 1 Si; C to 1 Ir (×2)"}}, "at_the_top": {"bonds_to_the_slab_Å": {"Ir1–Ir(s)": [2.65, 2.65, 2.68], "C8–Si(l)": [2.06], "C16–Ir(s)": [1.87], "C18–Ir(s)": [2.0]}, "own_bonds_Å": {"C2–C6": 1.49, "Ir1–O7": 2.08, "C6–O7": 1.26, "C6–C8": 1.47, "C8–C10": 1.47, "C10–C11": 1.48, "Ir1–O15": 2.06, "C10–O15": 1.26, "C16–O17": 1.17, "Ir1–C18": 1.98, "C18–O19": 1.19}, "bader_charge_e": -0.43, "bader_charges_e": {"Ir1": 0.61, "C2": -0.0, "C6": 0.83, "O7": -1.06, "C8": -0.46, "C10": 0.81, "C11": -0.01, "O15": -1.07, "C16": 0.89, "O17": -1.1, "C18": 0.8, "O19": -1.08}, "work_function_eV": {"the_layer_alone": 5.41, "with_it": 4.82}, "wavenumbers_cm-1": "77i 43 53 57 74 88 94 112 128 133 144 165 188 217 230 248 263 305 321 383 417 420 435 472 487 511 524 597 616 682 852 908 973 984 991 999 1009 1163 1223 1316 1333 1358 1377 1395 1407 1411 1499 1552 1791 1925 2760 2848 2985 2987 3027 3064 3066", "structure_Å": "Ir1 0.00 0.00 1.86; C2 -3.78 1.40 3.47; H3 -4.52 1.51 2.66; H4 -3.38 2.38 3.75; H5 -4.31 0.94 4.32; C6 -2.69 0.51 2.97; O7 -1.53 0.99 2.86; C8 -3.04 -0.85 2.54; H9 -4.03 -1.14 2.89; C10 -2.06 -1.93 2.69; C11 -2.55 -3.30 2.96; H12 -1.71 -3.99 3.12; H13 -3.12 -3.64 2.06; H14 -3.25 -3.33 3.81; O15 -0.82 -1.77 2.52; C16 2.26 -1.24 1.85; O17 2.75 -1.38 2.90; C18 1.01 1.68 2.15; O19 1.33 2.25 3.14; Ir(s) -0.80 -0.13 -0.69; Ir(s) 1.09 1.71 0.15; Ir(s) 1.66 -1.08 0.09; Si(l) -3.49 -0.71 0.53"}}, "notes": ["Ir(acac)(CO)2* is bound differently on the clean face (Ir to 5 Ir; C to 1 Ir (×3); O to 1 Ir), so the two faces' values are of unlike states.", "The two faces' tops are bound in unlike ways, so their difference includes a change of path.", "Where a top lies below the reactants or the products, the barrier is only the rise to the higher of those."], "run_times": ["a search for a fragment's layers with the learned potential PET-MAD (163 atoms): 6,478 s on 16 vCPUs (Intel Xeon).", "anneals by molecular dynamics, and relaxations with a learned potential, and not DFT (124 atoms): 104 s on one shared H100.", "relaxations with a learned potential, and not DFT (124 atoms): 1 s on one shared H100.", "rev-vdW-DF2 relaxation of a slab in our DFT code, 4 runs (124 atoms): 180 to 210 s each on 16 vCPUs (AMD EPYC, Intel Xeon).", "rev-vdW-DF2 single point on a slab in our DFT code, with a search for lower electronic states, 3 runs (124 to 143 atoms): 126 to 1,349 s each on 16 vCPUs (Intel Xeon).", "a search for a fragment's poses with the learned potential PET-MAD (143 atoms): 3,801 s on 16 vCPUs (AMD EPYC).", "a search for a step's saddles with the learned potential PET-MAD (143 atoms): 1,706 s on 16 vCPUs (AMD EPYC).", "rev-vdW-DF2 search for a saddle and its ends in our DFT code, with the learned potential PET-MAD choosing the steps (143 atoms): 2,497 s on 16 vCPUs (AMD EPYC).", "r²SCAN+rVV10 single point on a slab in our DFT code, with a search for lower electronic states, 2 runs (124 to 143 atoms): 330 to 543 s each on 16 vCPUs (Intel Xeon).", "optB88-vdW single point on a slab in our DFT code, with a search for lower electronic states, 2 runs (124 to 143 atoms): 81 to 147 s each on 16 vCPUs (AMD EPYC, Intel Xeon).", "RPBE single point on a slab in our DFT code, with a search for lower electronic states, 2 runs (124 to 143 atoms): 82 to 119 s each on 16 vCPUs (AMD EPYC, Intel Xeon).", "rev-vdW-DF2 force constants of an adsorbate by finite differences in our DFT code, 4 runs (143 atoms): 1,590 to 2,399 s each on 16 vCPUs (AMD EPYC, Intel Xeon)."]}